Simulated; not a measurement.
{"formula": "ScAuSn", "space_group": "F-43m", "property": "point defect", "of": {"defect": "B on Sn's site"}, "method": {"name": "HSE06 supercell at one k-point, with the atoms held where r²SCAN left them after a search in PBEsol, and corrected for its size", "program": "VASP 6.6.1, with our DFT code for the band gap and the permittivities, and pydefect 0.10.1 for the correction", "known_error": "Only two deep acceptors' levels were checked, which were 0.06 and 0.13 eV deeper than measured."}, "notes": ["Charges from +1 to −1 were calculated, in a supercell of 48 atoms whose images lie 11.2 Å apart. There, at one mean-value k-point, away from Γ, VASP relaxed nine defect structures with PBEsol, and then, with r²SCAN, the best at each charge that the defect held. A relaxation stops, often at its first step in the second functional, once it is predicted to gain under 4 meV more in the first or 8 meV in the second, and that gain is counted. One that runs out of steps may have up to 50 meV left. The size correction (after Kumagai and Oba) uses a static permittivity of 19.9.", "Only the nearest neighbours are listed, so longer bonds may be left out.", "A shallow level's depth isn't the hybrid's own, since the model takes its mass and permittivity from the study in r²SCAN.", "The remaining notes are on the crystal's structure and ground state.", "In an intermetallic compound, boride, carbide or silicide of a transition metal, the gap in r²SCAN can be too wide as well as too narrow.", "With spin–orbit coupling a gap in r²SCAN is usually too narrow, so it needn't be nearer the real one than the gap without."], "values": {"host_band_gap_eV": 0.31, "stable_charges": [0, -1], "transition_levels": [{"charges": "0/-1", "above_valence_band_eV": 0.03, "below_conduction_band_eV": 0.28, "kind": "shallow acceptor"}]}, "structure": {"cell": {"a": 6.464}, "sites": [["Sc", "4a", 0, 0, 0], ["Au", "4c", 0.25, 0.25, 0.25], ["Sn", "4b", 0.5, 0.5, 0.5]], "relaxed_in": "r²SCAN", "starting_structure": "a measured one from the Crystallography Open Database"}, "ground_state": {"method": "r²SCAN", "program": "our DFT code", "energy_above_hull_meV_per_atom": 0, "magnetic_order": "none"}, "notes_on_the_results": {"notes": ["VASP then ran HSE06 on three of the defect's structures and on the perfect cell, with the atoms held. Those are the states that were stable in r²SCAN or might become so, and the hybrid hasn't tested any other charge. The valence-band top is the perfect cell's highest level, moved by r²SCAN's step from its k-point to the true top, and the gap of 0.3 eV is HSE06's by our DFT code. These values leave out spin–orbit coupling, which narrows the ground state's gap by 0.14 eV.", "As the Fermi level rises through the gap, the defect's charge goes from 0 to −1. (0/−1) is shallow: no deeper state of its hole was found, and a hydrogen-like model with a calculated band mass of 0.82 free-electron masses binds it by roughly 0.028 eV. No positive state was found to be stable in the gap.", "Counting from the valence-band top, the study from r²SCAN's energies, in the same gap, has (0/−1) shallow, about 0.028 eV from the valence-band top by a hydrogen-like model.", "At a charge of −1, it has 4 Au at 2.60 to 2.63 Å and 6 Sc at 3.14 Å, where Sn had 4 Au at 2.80 Å and 6 Sc at 3.23 Å.", "These further numbers aren't settled. Another state at a charge of 0 isn't counted, since some of the charge is in a band. If it is counted, then by HSE06's own states, at 0 and −1, (0/−1) lies 0.09 eV inside the valence band. The energy of so spread a hole depends on the cell. At its one k-point, the perfect crystal's highest filled level lies 0.34 eV below the valence-band top, and the hole gains up to 0.12 eV by exchange with itself."]}, "run_times": {"this_property": ["Our DFT code, r²SCAN single point (3 atoms, 5×5×5 k-mesh): 7 s on 4 vCPUs (AMD EPYC).", "Our DFT code, HSE06 single point with band energies (3 atoms, 6×6×6 k-mesh, bands at 1 k-point): 11 s on 16 vCPUs (AMD EPYC).", "Our DFT code, r²SCAN single point with band energies (3 atoms, 7×7×7 k-mesh, bands at 4 k-points): 8 s on 4 vCPUs (AMD EPYC).", "Our DFT code, r²SCAN DFPT Γ-point phonons, permittivity and Born charges with their ground state (3 atoms, 7×7×7 k-mesh, further k-points of its own for the field's response): 19 s on 4 vCPUs (AMD EPYC).", "pydefect, finite-size charge corrections, 9 runs: 2 to 3 s each on 4 vCPUs (AMD EPYC), summing to 19 s.", "Its runs, timed or not, include those on the perfect crystal, and the semilocal search for the defect's structures."]}}